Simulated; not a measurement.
{"formula": "NiSO4", "space_group": "P2_1/m", "property": "relaxed structure and formation energy", "method": {"name": "r²SCAN+U+rVV10 (U = 2.4 eV on Ni)", "program": "dft", "known_error": "On oxides and halides with a U in our tests, it missed measured formation enthalpies by 0.03 eV per atom and volumes by 2% on average. Its competing phases and elements may have used any of our builds. Put on one zero, their energies agreed within 0.13 meV per atom in nine of ten, but about one magnetic run in fifty ended in another state."}, "notes": ["A learned potential took the relaxation's first steps, and DFT finished it. No distortion of lower symmetry was looked for, except any that an order of spins or orbitals brings, so the crystal may be unstable against one.", "The hull is built from a list of measured and predicted phases of these elements, in the same method. Most of those were relaxed by a learned potential and then loosely by DFT, which in a few left the potential's cell as it was.", "The energies of the metals with a U, and of O₂, F₂ and Cl₂, each have a shift that is fitted to measured formation enthalpies.", "A label such as O1 counts that element's sites, in the structure's order.", "The formation energy is relative to Ni's fitted energy, orthorhombic S₈ and O₂'s fitted energy.", "In our tests on oxides of divalent Mn or Ni, the gap in r²SCAN with a U was mostly too narrow, by up to 1.8 eV.", "r²SCAN+U+rVV10 can choose the wrong magnetic order, or give one to a crystal that really has none."], "structure": {"cell": {"a": 4.548, "b": 6.551, "c": 4.669, "beta": 99.59}, "sites": [["Ni", "2a", 0, 0, 0], ["S", "2e", 0.3856, 0.25, 0.8233], ["O", "2e", 0.2809, 0.25, 0.1184], ["O", "2e", 0.718, 0.25, 0.857], ["O", "4f", 0.2638, 0.0602, 0.6845]], "relaxed_in": "r²SCAN+U+rVV10 (U = 2.4 eV on Ni)", "before_relaxation": {"source": "a calculated one from the Open Quantum Materials Database", "space_group": "P2_1/m", "cell": {"a": 4.516, "b": 6.487, "c": 4.705, "beta": 94.7}, "sites": [["Ni", "2a", 0, 0, 0], ["S", "2e", 0.3918, 0.25, 0.8178], ["O", "2e", 0.2673, 0.25, 0.1138], ["O", "2e", 0.7238, 0.25, 0.8475], ["O", "4f", 0.277, 0.0576, 0.6834]]}}, "values": {"formation_energy_eV_per_atom": -1.384, "energy_above_hull_meV_per_atom": 122, "band_gap_eV": 3.85, "gap_is_direct": false, "least_direct_gap_eV": 3.98, "density_g_per_cm3": 3.75, "volume_Å3_per_atom": 11.43, "magnetic_order": "antiferromagnetic", "kind_of_order_is_decided_in_this_method": true, "net_moment_μB_per_formula_unit": 0.0, "dimensions_of_bonding": 2, "is_polar": false, "nearest_neighbours_Å": {"S–O": 1.47, "Ni–O": 2.09}, "neighbours": {"Ni": "6 O (4 at 2.09 and 2 at 2.12 Å)", "S": "4 O (2 at 1.47, 1 at 1.49 and 1 at 1.53 Å)", "O1": "1 S at 1.53 Å and 2 Ni at 2.09 Å", "O2": "1 S at 1.49 Å and 2 Ni at 2.12 Å", "O3": "1 S at 1.47 Å and 1 Ni at 2.09 Å (S–O–Ni 94°)"}, "shortest_distances_of_other_pairs_Å": {"Ni–Ni": 3.28}, "lowest_mixture_of_other_formulas": [{"formula": "NiS2O7", "space_group": "P2_1", "share_of_atoms": 0.556, "formation_energy_eV_per_atom": -1.421, "structure_is_from": "our own calculations"}, {"formula": "Ni2O(SO4)", "space_group": "C2/m", "share_of_atoms": 0.444, "formation_energy_eV_per_atom": -1.35, "structure_is_from": "OQMD"}], "energy_above_that_mixture_meV_per_atom": 5}, "measured": ["Measured on NiSO4 (orthorhombic (I), Cmcm): density 4.01 g/cm³ (X-ray density, X-ray diffraction).", "Measured on NiSO4 (Cmcm): formation enthalpy -873 kJ/mol, or -1.508 eV/atom (powder, 298.15 K, calorimetry).", "Measured on NiSO4 (Cmcm): formation enthalpy -872.9 kJ/mol (298.15 K).", "Measured on NiSO4 (Cmcm): formation enthalpy -213 kcal/mol, or -1.539 eV/atom (298 K, dissociation pressure).", "Measured on NiSO4 (Cmcm): volume 10.68 Å³/atom (diffraction)."], "notes_on_the_results": {"notes": ["Through its 6 O, Ni shares edges with 2 Ni and 2 S, and corners with 2 S. Through its 4 O, S shares edges with 2 Ni, and corners with 2 Ni.", "The strongest bonds, judged by their lengths, form layers, and the shortest contact between those is O–O at 2.82 Å.", "The crystal lies 122 meV per atom above another structure of this formula, a measured one (COD 2310561) in space group Cmcm. That structure has a formation energy of −1.507 eV per atom and 10.5 Å³ per atom, and is listed with 12 atoms in its primitive cell. On its own mesh of k-points, that structure's gap is 3.9 eV in r²SCAN+U+rVV10 (a full calculation may find another magnetic order, and a gap that differs by about 1 eV).", "Occupations of the d shells' natural orbitals, out of 1 for each spin, with U = 2.4 eV on Ni: Ni, majority 1.00 × 5 and minority 1.00 × 2, 0.99, 0.15, 0.11.", "The band gap is indirect, from the zone-boundary point k = (0, 0, 0.5) to the zone-boundary point k = (0.5, 0.5, −0.5). The least direct gap lies at the zone-boundary point k = (0.5, 0.5, 0). Here k is in the reciprocal axes of the conventional cell."]}, "run_times": {"relaxation_and_ground_state": ["The learned potential PET-OMat, first guess at the structure, which DFT may not use (12 atoms): 11 s on 4 vCPUs (AMD EPYC).", "r²SCAN+U+rVV10 single point, 7 runs (12 atoms): from 9 s (60 k-points, spin-polarised) to 24 s (72 k-points, spin-polarised, light settings) on 4 vCPUs, summing to 98 s.", "r²SCAN+U+rVV10 single point, 10 runs (24 atoms, spin-polarised, light settings): from 5 s to 10 s (both of those: 32 k-points) on 16 vCPUs, summing to 70 s.", "r²SCAN+U+rVV10 relaxation, 4 runs (12 atoms, spin-polarised): from 8 s (60 k-points, 2 steps) to 30 s (60 k-points, 9 steps) on 16 vCPUs, summing to 69 s.", "r²SCAN+U+rVV10 single point with band energies, 3 runs (12 atoms, 288 k-points, spin-polarised): from 15 s (bands at 30 k-points) to 20 s (bands at 243 k-points) on 16 vCPUs (AMD EPYC), summing to 52 s.", "Together these used 58 vCPU-minutes."]}}